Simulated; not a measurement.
{"formula": "FeB4", "space_group": "Pnnm", "property": "barrier to an atom's migration", "of": {"atom": "B", "mechanism": "vacancy", "path": "the easiest that leads in all three directions"}, "method": {"name": "r²SCAN in a supercell, on paths from nudged elastic bands in the learned potential PET-OMat", "program": "The DFT code, with UPET 0.3.1 and ASE 3.30 for the paths"}, "notes": ["The barrier is the least energy, above the lowest form of one isolated vacancy, at which the hops that were found join into one network in three directions. The energy to make the vacancy, its binding to other defects, and zero-point motion are left out.", "The supercell has 80 atoms and repeats every 9.0 Å, with the crystal's lattice held. The vacancy is neutral, since the crystal is a metal.", "The potential's own figures and the size corrections come from structures that the learned potential PET-OMat relaxed and DFT didn't. The potential was trained on PBE.", "Each energy has its own size correction, for the strain between the defect and its periodic copies, which the potential finds in a cell of 320 atoms.", "PET-OMat takes no spins as input, and learned mostly from parallel ones.", "An element's sites are numbered in the order in which the structure lists them.", "The search follows a limited number of forms and hops, and can miss a lower path.", "Fixed settings of the search for hops, unless a run says otherwise: BFGS relaxes the defect's forms to 0.015 eV/Å or for 150 steps, whichever comes first. Each hop is first relaxed halfway along, in up to 5 of the roomiest ways past the atoms in between. Only hops that may bear on a barrier, and a few more, get a band, by one of those ways. Another way gets one only if its middle lies below that band's top, so a lower way can be missed. A band starts with 5 to 9 images between its ends, and has springs of 1 eV/Å² and the improved tangent. FIRE moves it to 0.3 eV/Å or for 25 steps, and then, with its top image climbing and looser limits for the others, to 0.04 eV/Å or for 80 steps. A band that passes a resting place is split there. A top image that hasn't settled is then moved on its own, by BFGS. A hop is given up if its ends relax to other places, if over 0.12 eV/Å is left on its top image, or if an atom jumps over 2.2 Å between images. In a larger cell BFGS relaxes each form and saddle to 0.01 eV/Å or for 110 steps, with a saddle kept from moving along its band. Any band still running 120 minutes into the search is stopped, and so is any relaxation at 180 minutes.", "Fixed settings of DFT's correction of a hop: it takes up to 10 quasi-Newton steps, which start from the potential's force constants and move no atom over 0.2 Å. They end once the next is predicted to change the energy by under 0.02 eV, or 0.06 after the last that is allowed, and that change is added. A saddle whose first forces reach 0.15 eV/Å (rms) is also tested by a step off it, if any step is left.", "The remaining notes are on the crystal's structure and ground state.", "The measured crystal that matches it was made under high pressure, and may be only metastable at normal pressure.", "r²SCAN puts the magnetic metals Cr, Fe and Co too low in energy beside many of their compounds, so one that has been made can seem unstable, most of all where that element is among its competing phases."], "caution": "Some of these results are doubtful; see the notes after them.", "values": {"barrier_in_all_three_directions_eV": 1.41, "hops_calculated_in_DFT": [{"between": "B2 and B1", "length_Å": 1.83, "saddle_above_the_lowest_form_eV": 1.41}], "neighbours_of_the_moving_atom": {"at_the_limiting_saddle": "2 Fe at 1.93 Å and 6 B at 2.09 to 2.32 Å", "nearest_other_atom_there": "B at 2.50 Å", "nearest_Fe_there_had_they_not_moved": "1.89 Å", "nearest_Fe_when_it_is_on_its_lattice_site": "3 at 2.09 to 2.24 Å"}, "size_correction_in_the_barrier_eV": -0.01, "by_the_learned_potential_alone": {"barrier_in_all_three_directions_eV": 1.37, "energies_along_the_limiting_hop_without_size_correction_eV": [0.0, 0.23, 0.99, 1.38, 1.18, 0.94, 0.95], "limiting_hop_bows_by_Å": 0.0}}, "structure": {"cell": {"a": 4.516, "b": 5.251, "c": 2.997}, "sites": [["Fe", "2a", 0, 0, 0], ["B", "4g", 0.1618, 0.3731, 0], ["B", "4g", 0.2478, 0.6874, 0]], "relaxed_in": "r²SCAN", "starting_structure": "a measured one from the Crystallography Open Database"}, "ground_state": {"method": "r²SCAN", "program": "dft", "energy_above_hull_meV_per_atom": 14, "magnetic_order": "ferromagnetic", "kind_of_order_is_decided_in_this_method": false}, "notes_on_the_results": {"notes": ["As the potential relaxes it, without DFT, the vacancy is lowest at B2. It is 0.90 eV higher at B1.", "The path also needs 2 other kinds of hop, with lower saddles, which this calculation left to the potential.", "The vacancy and the saddle were both started with a spin, and ended with none.", "On the potential's vacancy and saddle, r²SCAN found forces of 0.31 eV/Å (rms). Relaxing them in r²SCAN moved atoms by up to 0.13 Å. That took 2 steps for the vacancy and 3 steps for the saddle.", "Of 5 candidate hops, the potential has a finished band for 4. With no correction for the cell's size, it has the limiting hop's top at 1.38 eV. The lowest hops that this calculation left to the potential are one from B2 to B1, of 1.88 Å in the ab plane, with its top at 1.00 eV; one from B2 to B1, of 1.70 Å in the ab plane, at 1.08 eV; one from B2 to B1, of 2.68 Å in the ab plane, at 1.76 eV. Those with no finished band include one from B1 to B1, of 1.98 Å in the ab plane, whose roughly relaxed middle lies at 3.39 eV.", "The easiest path takes 1.41 eV, by a calculation that rests partly on structures which only the potential relaxed.", "In the supercell the potential has 1.38 eV for the saddle that limits its own easiest path, and on the same structures, with no atom moved, a second potential, MACE-MPA-0, has 1.32 eV.", "The remaining notes are on the crystal's structure and ground state.", "The magnetic order is undecided, since the lowest states are too close to rank with confidence. DFT often gives a metal weak moments that the real one lacks, so this one's may not be real."]}, "run_times": {"this_property": ["The learned potential PET-OMat, relaxations and nudged elastic bands for a vacancy's hops, then single points of the smaller cell in MACE-MPA-0 (79 atoms, at least 4 paths, minima and saddles relaxed again with 319 atoms): 6.4 min on 16 vCPUs (AMD EPYC).", "The learned potential PET-OMat, finite-difference Hessian to precondition DFT's steps, 2 runs (79 atoms): 67 to 71 s each on 4 vCPUs (AMD EPYC).", "r²SCAN single point, 16 runs (79 atoms, 96 k-points, spin-polarised): 2.4 to 6.0 min each on 16 vCPUs (AMD EPYC), summing to 56 min.", "Together these used 17 vCPU-hours."]}}